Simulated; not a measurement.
{"formula": "Mn5Al", "space_group": "Cmmm", "property": "magnetocrystalline anisotropy and orbital moments", "method": {"name": "r²SCAN with spin–orbit coupling, in the projected form, by second variation, summed by tetrahedra", "program": "dft", "known_error": "On 20 ferromagnetic metals in our tests, given their measured structures and orders, it had the measured easy direction for 16 and the anisotropy constant within a factor of two for 10, but another order can reverse its sign. r²SCAN has no unique form for spins that can tilt. On 60 random magnets with small cells, in the DFT code but with smearing, older PAW data and coarser k-meshes, the spin–orbit part in its multicollinear form, which we trust less, differed from the projected form's by a median of 21%, and had the other sign for 6. In the projected form, second variation came within 10% of self-consistent runs for 56 of the 58 of those that had both."}, "notes": ["These values belong to the calculated collinear order, which may well not be the real one, and another order would have others.", "The anisotropy field is 2K/M, the magnetic hardness is √(K/μ₀M²), and the bound on the energy product is for a coercivity as large as that field.", "The anisotropy is for 0 K, and includes the dipolar energy. We haven't tested the orbital moments against measurements.", "The remaining notes are on the crystal's structure and ground state.", "A non-collinear magnetic order, of which none was calculated, may be lower.", "r²SCAN can give a metal moments that are too large, or that the real one lacks, and can choose the wrong order.", "r²SCAN's large moments on Mn made several metals' volumes over 5% too large in our tests."], "caution": "The crystal's structure or ground state is in some doubt; see the notes after the results.", "values": {"anisotropy_constant_MJ_per_m3": 0.17, "anisotropy_energy_meV_per_magnetic_atom": 0.017, "easy_axis": "a", "hard_axis": "b", "direction_is_clear_of_the_k_point_error": true, "anisotropy_field_T": 1.5, "magnetic_hardness_parameter": 1.65, "bound_on_the_energy_product_kJ_per_m3": 15, "spin_magnetisation_T": 0.28, "orbital_moments_μB": {"spins along a": {"Mn1": 0.009, "Mn2": 0.008, "Mn3": 0.008}, "spins along c": {"Mn1": 0.009, "Mn2": 0.009, "Mn3": 0.007}}}, "structure": {"cell": {"a": 3.87, "b": 11.063, "c": 3.867}, "sites": [["Mn", "2a", 0, 0, 0], ["Mn", "4i", 0, 0.334, 0], ["Mn", "4j", 0, 0.1692, 0.5], ["Al", "2c", 0.5, 0, 0.5]], "relaxed_in": "r²SCAN", "starting_structure": "a calculated one from the Alexandria database"}, "ground_state": {"method": "r²SCAN", "program": "dft", "energy_above_hull_meV_per_atom": 24, "magnetic_order": "ferrimagnetic", "kind_of_order_is_decided_in_this_method": false}, "notes_on_the_results": {"notes": ["In the calculated order, spins are opposed in all of the Mn3–Mn3 pairs at 2.63 Å and in all of the Mn2–Mn3 pairs at 2.66 Å. An element's sites are numbered as they come in the structure. The real crystal's pattern can be another.", "Spin–orbit coupling is added to the collinear state by second variation. In r²SCAN the spin moments within atomic spheres are Mn1 3.23; Mn2 3.12 and −3.68; Mn3 3.11 and −3.67; Al −0.07 μB.", "The easiest direction is a. Spins along c cost 0.0172 meV per magnetic atom more, and along b, the hardest, 0.0869. The barrier between the first two is K = 0.167 MJ/m³, to within about 0.039 from the k-points and how they are summed.", "In meV per magnetic atom, the energy along c less that along a is made of +0.0185 from spin–orbit coupling in second variation with smearing, −0.0011 from removing the smearing and −0.0001 from the dipolar fields between the atoms (without a sample's shape). Half the change in each element's spin–orbit energy is Mn +0.0187, Al −0.0002. That splits what two elements cause together equally between them, and would add up to the first part if second order were exact.", "Orbital moments are means over a site's atoms, projected on orthogonalised (Löwdin) atomic orbitals, in second variation, and positive where parallel to the atom's spin.", "The dipolar part is summed over the spin density of the run without spin–orbit coupling. It leaves out each atom's field on itself, taking an atom to be all the points that lie nearest to it. With touching spheres as the atoms, it would be −0.0002 meV per magnetic atom, in place of −0.0001.", "In its projected form, r²SCAN sees the spin density only along the direction that is being tested, so a tilt of the spins away from that direction has no exchange field.", "The finest k-mesh has 4,800 points. The directions' energies are summed on it by tetrahedra, which have no smearing but converge more slowly with the k-mesh. The density, the spin and orbital moments and the elements' shares have a Gaussian smearing of 0.1 eV. The PAW data and the cutoff, of 528 eV, are the defaults of the DFT code.", "The remaining notes are on the crystal's structure and ground state.", "The crystal's relaxation moved far from the starting structure.", "The magnetic order is undecided, since most of the net moment is that of Mn spins, alone or in chains or layers, on which the other spins' couplings largely cancel, and no order was obtained that differs only in that these alternate.", "In its magnetic order, a distortion shifts atoms by up to 0.08 Å, which is averaged out in the structure that is given."]}, "run_times": {"this_property": ["r²SCAN single point (6 atoms, 600 k-points, spin-polarised): 32 s on 4 vCPUs (Intel Xeon).", "NumPy and SciPy, dipolar sum over the spin density: 3 s on 4 vCPUs (Intel Xeon).", "r²SCAN single point with force-theorem magnetic anisotropy, continued from the converged state (6 atoms, 600 k-points, 4,800-point k-mesh for the non-self-consistent bands, spin-polarised): 4.8 min on 4 vCPUs (Intel Xeon).", "Together these used 22 vCPU-minutes."]}}